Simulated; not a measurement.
{"formula": "Ba7Pt2Au2In", "space_group": "I4/mmm", "property": "Bader charges", "method": {"name": "r²SCAN, with Bader's analysis of the density", "program": "our DFT code", "known_error": "In our tests on over 100 crystals, our DFT code's and VASP's mean charges of an element differed by 0.01 e in the median, and by about 0.3 e at most, in perchlorates, where our DFT code's match a calculation with all the electrons."}, "notes": ["Sites are numbered by element in the order of the structure's list, and are given only where an element's atoms differ by 0.05 e or more.", "A Bader charge is not an oxidation state: in a salt it's usually smaller, and in an alloy it also counts how the atoms share the space.", "Our own script averages the atoms' charges, and gives any maximum of the density on a bond between two like atoms of a non-metal or metalloid to those atoms.", "The values leave out spin–orbit coupling.", "The remaining notes are on the crystal's structure and ground state.", "r²SCAN can give a metal moments that are too large, or that the real one lacks, and can choose the wrong order."], "caution": "Some of these results are doubtful; see the notes after them.", "values": {"mean_charges_e": null}, "structure": {"cell": {"a": 6.377, "c": 24.999}, "sites": [["Ba", "2a", 0, 0, 0], ["Ba", "4e", 0, 0, 0.2414], ["Ba", "8g", 0, 0.5, 0.1119], ["Pt", "4e", 0, 0, 0.1186], ["Au", "4d", 0, 0.5, 0.25], ["In", "2b", 0, 0, 0.5]], "relaxed_in": "r²SCAN", "starting_structure": "a calculated one from the Alexandria database"}, "ground_state": {"method": "r²SCAN", "program": "our DFT code", "energy_above_hull_meV_per_atom": 87, "magnetic_order": "antiferromagnetic"}, "notes_on_the_results": {"notes": ["A run for this analysis departs from the ground state's: a moment differs by 0.50 μB. So one of the two isn't converged, or they are in different states. For that reason its figures, which follow, don't count as the crystal's values.", "Bader charges, in e, as each element's mean: Ba +1.14, Pt −1.68, Au −1.33 and In −1.96.", "Where an element's atoms differ, their charges by site are: Ba1 +1.09, Ba2 +1.17 and Ba3 +1.14.", "The atoms' regions have mean volumes, in Å³, of: Ba 35.3, Pt 41.9, Au 44.3 and In 88.9.", "The remaining notes are on the crystal's structure and ground state.", "The crystal's relaxation began in space group Imm2 with 12 atoms in the primitive cell, and ended within 0.03 Å of the higher symmetry of space group I4/mmm."]}, "run_times": {"this_property": ["Our DFT code, r²SCAN single point with Bader charges, 2 runs (24 atoms, 98 k-points, spin-polarised): 9.2 to 10 min each on 16 vCPUs."]}}